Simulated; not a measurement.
{"formula": "GeV4Se4S4", "space_group": "F-43m", "property": "a calculation that gave no result", "of": {"calculation": "the electrons' response", "settings": {"functional": "hse06"}}, "method": {"name": "the electrons' response in HSE06, for the crystal as relaxed in r²SCAN", "program": "dft"}, "notes": ["The remaining notes are on the crystal's structure and ground state.", "r²SCAN can choose the wrong magnetic order, or give one to a crystal that really has none."], "caution": "The crystal's structure or ground state is in some doubt; see the notes after the results.", "structure": {"cell": {"a": 10.149}, "sites": [["Ge", "4a", 0, 0, 0], ["V", "16e", 0.3968, 0.3968, 0.3968], ["Se", "16e", 0.1358, 0.1358, 0.1358], ["S", "16e", 0.6225, 0.6225, 0.6225]], "relaxed_in": "r²SCAN", "starting_structure": "a calculated one from the Open Quantum Materials Database"}, "ground_state": {"method": "r²SCAN", "program": "dft", "energy_above_hull_meV_per_atom": 9, "magnetic_order": "antiferromagnetic", "kind_of_order_is_decided_in_this_method": false}, "notes_on_the_results": {"notes": ["The electrons, or their response, did not reach self-consistency.", "The remaining notes are on the crystal's structure and ground state.", "The magnetic order is undecided, since the states that were compared may fill their orbitals differently.", "In its magnetic order, a distortion strains the crystal by up to 1.0% and shifts atoms by up to 0.02 Å, which is averaged out in the structure that is given.", "Calculated moments can open a gap as narrow as this crystal's in one that is really a metal, as r²SCAN's do in TaSe₂, though a real gap may also be wider."]}, "run_times": {"this_calculation": ["HSE06 single point (26 atoms, 3×3×3 k-mesh, spin-polarised): 15 min on 16 vCPUs (Intel Xeon).", "HSE06 DFPT permittivity and Born charges with their ground state, stopped by an error, 2 runs (26 atoms, 3×3×3 k-mesh, spin-polarised): 24 to 25 min each on 32 vCPUs (Intel Xeon).", "Together these used 30 vCPU-hours."]}}